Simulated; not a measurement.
{"formula": "K2ThSeS2", "space_group": "C2/m", "property": "point defect", "of": {"defect": "Se vacancy"}, "method": {"name": "r²SCAN+rVV10 supercell at one k-point, searched from several starting structures in PBEsol, corrected for its size, and set against HSE06's band edges", "program": "VASP 6.6.1, with our DFT code for the band edges and the permittivity, and pydefect 0.10.1 for the correction", "known_error": "Seven anion vacancies' levels were 0.6 eV from measured ones on average; formation energies were 0.5 eV off for Schottky and Frenkel pairs, nearly all in halides, and a like calculation of neutral oxygen vacancies was 0.8 eV off."}, "notes": ["Charges from +2 to 0 were calculated, in a supercell of 48 atoms whose images lie 11.7 Å apart. There, at one mean-value k-point, away from Γ, VASP relaxed six defect structures with PBEsol, and then, with r²SCAN+rVV10, the best at each charge that the defect held. A relaxation stops, often at its first step in the second functional, once it is predicted to gain under 4 meV more in the first or 8 meV in the second, and that gain is counted. One that runs out of steps may have up to 50 meV left. The size correction (after Kumagai and Oba) uses a static permittivity of 7.9 to 12.6 by axis.", "The remaining notes are on the crystal's structure and ground state.", "The gap in r²SCAN+rVV10 is typically 20 to 30% too narrow, by our tests."], "caution": "Some of these results are doubtful; see the notes after them.", "structure": {"cell": {"a": 7.461, "b": 12.997, "c": 7.827, "beta": 109.2}, "sites": [["K", "2a", 0, 0, 0], ["K", "2d", 0, 0.5, 0.5], ["K", "4g", 0, 0.3378, 0], ["Th", "4h", 0, 0.1721, 0.5], ["Se", "4i", 0.2124, 0, 0.7196], ["S", "8j", 0.2424, 0.1845, 0.291]], "relaxed_in": "r²SCAN+rVV10", "starting_structure": "a calculated one, made by putting other elements into a structure from the Materials Project or the Crystallography Open Database and relaxing it with the learned potential PET-OMat"}, "values": {"host_band_gap_eV": 3.66, "stable_charges": [2, 1, 0], "further_charges_may_be_stable": true, "transition_levels": [{"charges": "+2/+1", "above_valence_band_eV": 1.89, "below_conduction_band_eV": 1.77}, {"charges": "+1/0", "above_valence_band_eV": 3.01, "below_conduction_band_eV": 0.66}], "formation_energy_with_fermi_level_at_valence_band_top_eV": {"+2": -3.29, "+1": -1.4, "0": 1.61}, "formation_energy_with_fermi_level_in_mid_gap_eV": 0.37, "growth_for_these_energies": {"favours_the_defect": "most", "chemical_potentials_from_elements_at_0_K_eV": {"Se": -3.35}, "in_equilibrium_with": ["the phases into which the crystal would decompose, in its place", "solid K₂ThS₃ from Alexandria", "solid K₂ThSe₃ from Alexandria", "solid K₂Se from the Materials Project", "solid ThS from the Materials Project"]}, "opposite_growth": {"chemical_potentials_from_elements_at_0_K_eV": {"Se": -0.11}, "in_equilibrium_with": ["the phases into which the crystal would decompose, in its place", "solid K₂ThS₃ from Alexandria", "solid K₂ThSe₃ from Alexandria", "solid K₂Se₃ from the Materials Project", "solid KTh₂Se₄S₂ from our own calculations"], "adds_to_formation_energy_eV": 3.24}, "unpaired_electrons": {"+2": 0, "+1": 1, "0": 0}, "capture_of_a_carrier": {"charge_before": 1, "captures": "hole", "zero_phonon_line_eV": 1.89, "relaxation_energy_eV": 0.73, "mean_phonon_energy_meV": 21, "huang_rhys_factor": 34.1, "classical_barrier_to_nonradiative_capture_eV": 0.46, "emission_peak_if_radiative_eV": 1.16, "emission_width_at_300_K_eV": 0.47}}, "ground_state": {"method": "r²SCAN+rVV10", "program": "our DFT code", "energy_above_hull_meV_per_atom": 6, "magnetic_order": "none"}, "notes_on_the_results": {"notes": ["Aligned by the mean electrostatic potential, HSE06's valence-band top lies 0.32 eV below r²SCAN+rVV10's, and its conduction-band bottom 0.20 eV above r²SCAN+rVV10's, whose gap is 3.15 eV with the supercell's settings. These values leave out spin–orbit coupling, which narrows the ground state's gap by 0.06 eV. Unless it is said below, a deep level stays put while those edges move, so its depth changes by that edge's shift.", "At a charge of +2, its 2 nearest Th (at first 2.95 Å away) move about 0.35 Å outwards, and its 4 nearest K (at first 3.10 to 3.28 Å away) move by up to 0.2 Å outwards and 0.1 Å inwards. At a charge of +1, with one unpaired electron and 55% of the atoms' spin on two Th, its 2 nearest Th (at first 2.95 Å away) move about 0.15 Å outwards, and its 4 nearest K (at first 3.10 to 3.28 Å away) move by up to 0.2 Å inwards. At a charge of 0, its 2 nearest Th (at first 2.95 Å away) move by under 0.05 Å on average, and its 4 nearest K (at first 3.10 to 3.28 Å away) move by up to 0.2 Å inwards.", "These energies put the crystal 6 meV per atom above its competing phases of other formulas, which is within the functional's error, so it is taken as level with them, which narrows the chemical potentials' range or fixes them.", "At a charge of +1 the defect can capture a hole from the valence-band top, which frees 1.89 eV. The atoms then move, by 5.8 amu^½ Å in mass-weighted distance, and give 0.73 eV to phonons, so the emission peaks at 1.16 eV. Of that relaxation, 0.31 eV is the correction for the cell's size, mostly for the ions' polarisation beyond it. The motion and its forces are only those within the cell. By the forces that set off that motion, the phonons' mean energy is 21 meV, and so the Huang–Rhys factor is 34. That makes the band 0.29 eV wide at half its height in the cold, and 0.47 eV at 300 K. The two states' parabolas cross 0.46 eV up, which is the classical barrier to capture without light. Any error in HSE06's gap passes into these energies. Stiff modes rule the phonons' mean energy, so the Huang–Rhys factor is a lower bound. The hole is taken from its band's edge, though by this method it first traps itself in this crystal, by 0.43 eV, which would lower the zero-phonon line by as much. In our tests in GaN, this method's emission peaks were 0.15 to 0.9 eV too low.", "Much of the conduction-band bottom lies on Th, whose 5f levels r²SCAN+rVV10 misplaces, so the defect's levels are less sure than usual. No run was made at a negative charge, since the search stops where PBEsol shows no level of the defect's own for more electrons, so such a state isn't ruled out.", "With the Fermi level less than 1.65 eV above the valence-band top its energy is below zero, so it would form until it had pushed the Fermi level back.", "HSE06 often makes so wide a gap too narrow, by a few tenths of an eV or, in the widest, by over 2 eV, so levels may lie further from one edge or both than is given, and one just inside the true gap may be missed. The edges' error also passes into the formation energies of charged states, and of those with a shallow or localised carrier."]}, "run_times": {"this_property": ["Our DFT code, r²SCAN single point, 2 runs (12 atoms): 9 s (3×3×3 k-mesh) and 28 s (108 k-points) on 4 vCPUs (Intel Xeon).", "Our DFT code, r²SCAN single point with band energies (12 atoms, 3×3×3 k-mesh, bands at 69 k-points): 14 s on 16 vCPUs (Intel Xeon).", "Our DFT code, r²SCAN single point with band energies, 2 runs (12 atoms): 16 s (3×3×3 k-mesh, bands at 10 k-points) and 23 s (4×4×4 k-mesh, bands at 4 k-points) on 4 vCPUs (Intel Xeon).", "Our DFT code, HSE06 single point with band energies (12 atoms, 20 k-points, bands at 1 k-point): 59 s on 16 vCPUs (Intel Xeon).", "Our DFT code, r²SCAN DFPT Γ-point phonons, permittivity and Born charges with their ground state (12 atoms, 3×3×3 k-mesh, further k-points of its own for the field's response): 19 s on 16 vCPUs (AMD EPYC).", "pydefect, finite-size charge corrections, 8 runs: 2 s each on 4 vCPUs (AMD EPYC), summing to 16 s.", "Its runs, timed or not, include those on the perfect crystal, and any on an element, but not those behind its hull of competing phases."]}}